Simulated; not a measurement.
{"formula": "Fe5Co2Ni3", "space_group": "C2/m", "property": "magnetic ground state among collinear orders", "method": {"name": "r²SCAN", "program": "dft", "known_error": "On metals of V to Ni other than oxides and halides in our tests, it told rightly whether a magnet has a net moment or is an antiferromagnet in 82 of 96, made strong magnets' net moments 14% too large on average, and gave moments to 13 of 22 that have no magnetic order. Its competing phases and elements may have used any of our builds. Put on one zero, their energies agreed within 0.13 meV per atom in nine of ten, but about one magnetic run in fifty ended in another state."}, "notes": ["The moments are spins alone, and a site's is that within a sphere whose radius is about 0.4 of its atom's shortest bond.", "A label such as Fe1 counts that element's sites, in the structure's order.", "Moments that are too large can reverse the polarisation's sign, as they do in iron.", "r²SCAN puts the magnetic metals Cr, Fe and Co too low in energy beside many of their compounds, so one that has been made can seem unstable, most of all where that element is among its competing phases.", "In our tests r²SCAN made most magnetic metals' net moments too large, a few by over half. A weak moment can be several times too large, and even a large one may not be real."], "caution": "Some of these results are doubtful; see the notes after them.", "values": {"magnetic_order": "ferromagnetic", "kind_of_order_is_decided_in_this_method": true, "net_moment_μB_per_formula_unit": 20.75, "magnetisation_T": 2.12, "site_moments_μB": {"Fe1": 3.08, "Fe2": 2.98, "Fe3": 3.08, "Co": 1.94, "Ni1": 0.9, "Ni2": 0.89}, "spin_polarisation_at_fermi_level_percent": -55, "list_of_orders": [{"order": "parallel spins", "energy_meV_per_magnetic_atom": 0}, {"order": "spins opposed in none of the Co–Fe1 pairs at 2.43 Å, none of the Co–Fe2 pairs at 2.51 Å and all of the Fe2–Fe2 pairs at 2.55 Å", "energy_meV_per_magnetic_atom": 74}, {"order": "spins opposed in none of the Co–Fe1 pairs at 2.43 Å, all of the Co–Fe2 pairs at 2.51 Å and all of the Fe2–Fe2 pairs at 2.55 Å", "energy_meV_per_magnetic_atom": 126}, {"order": "spins opposed in all of the Co–Fe1 pairs at 2.43 Å, none of the Co–Fe2 pairs at 2.51 Å and none of the Fe2–Fe2 pairs at 2.55 Å (1.5 μB on Co)", "energy_meV_per_magnetic_atom": 159}]}, "structure": {"cell": {"a": 7.426, "b": 3.798, "c": 8.165, "beta": 98.16}, "sites": [["Fe", "2a", 0, 0, 0], ["Fe", "4i", 0.2113, 0, 0.5934], ["Fe", "4i", 0.3795, 0, 0.2032], ["Co", "4i", 0.3124, 0, 0.8991], ["Ni", "2d", 0, 0.5, 0.5], ["Ni", "4i", 0.075, 0, 0.2986]], "relaxed_in": "r²SCAN", "starting_structure": "a calculated one from the Alexandria database"}, "ground_state": {"method": "r²SCAN", "program": "dft", "energy_above_hull_meV_per_atom": 67}, "notes_on_the_results": {"notes": ["By their coarse meshes of k-points, the list's energies can be several meV off.", "The polarisation is averaged over about 0.1 eV, and is negative since it favours the minority spin.", "This is the lowest state found from 44 collinear starts. The list's distances and energies, per Fe or Co or Ni atom, are from rougher runs with fewer k-points, on the structure relaxed from parallel spins. One opposed order ends in a cell of another shape, which differs from this one by a strain of up to 12%, and lies 51 meV per Fe or Co or Ni atom above this state. That isn't a coupling of the spins. The list leaves out further states, from +133 up."]}}